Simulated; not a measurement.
{"material": "amorphous SiO₂/largely crystalline HfO₂ with an oxide layer of 50% In and 50% La, at 10.9×10¹⁴ cations/cm²", "family": "thinner and thicker dipole layers between amorphous silica and largely crystalline hafnia", "design": {"dopant": "In", "codopant": "La", "share": 50, "cations": 12}, "added_cations_1e14_per_cm2": {"In": 5.44, "La": 5.44}, "method": "Learned potentials made this structure. NEP89 quenched the two films, and PET-MAD relaxed them, and then, with every mass set to 25 u, melted the middle of the stack at 5000 K, held it at 3200 K for 4.5 ps, cooled it to 1400 K in 9 ps and then to 100 K, and relaxed it. r²SCAN at 500 eV (PAW, Γ point, dipole correction) then relaxed it for up to 12 steps, towards 0.12 eV/Å. Atoms tagged 0 stayed where the potentials put them, and those tagged 2 moved as one body. The undoped stacks' and crystalline oxides' values were calculated beforehand in the DFT code, with the same PAW files. A threshold shift is the vacuum step of a blank, which is the same stack with a layer of HfO₂, less this stack's. The blank's layer has as many cations as this one. What HSE06 adds to the blank is taken from a blank with eight. No cell was tested for whether bonds still join the silica to the hafnia.", "check_against_measurements": "At this dose the method failed its check. With La, Al and Y, mean shifts from the blank were 0.37 V off, where predicting no shift gives 0.29, though the three came out in the measured order. From the stack with no layer, which wasn't the check's zero, they were 0.20 V off. The measured values were interpolated or scaled from other doses, and the other elements and quantities are unchecked at this one. No measured shift was compared for In. Measured with La alone, in other stacks: −55 mV for each 10¹⁴/cm² (Suarez-Segovia et al., IEEE Electron Device Letters), and −0.35 V from a cap of unknown dose (Sato et al., VLSI Symposium 2008).", "limits": "There is no silicon channel, gate metal or fixed charge, and the layer was put at the interface by hand. The potentials have no explicit long-range electrostatics. PET-MAD's energies favour large dipoles more than r²SCAN's do, so it probably exaggerates differences between layers. The slab's free faces can set its gap. The melt's height is fixed by an assumed volume for each oxide, which the added thickness mostly repeats.", "note": "This is one small glass. Its step scatters from glass to glass by 0.6 to 1.2 V, depending on the layer, so only the mean of many is a prediction. A state's shares are as the DFT code divides it among the atoms, and another division would give other shares.", "zero_of_the_shifts": "The blank only adds HfO₂ to HfO₂, which should shift nothing, yet its vacuum step lies 0.41 ± 0.05 V from that of the stack with no layer, for an unknown cause. So the zero of these shifts is unsure by about that much, and those from the blank were mostly more negative than the measured ones.", "threshold_shift_of_all_cells_V": {"mean": -0.712, "standard_error": 0.066, "cells": 126, "mean_from_the_stack_with_no_layer": -0.309}, "r2SCAN": {"vacuum_step_hafnia_less_silica_eV": 0.131, "slab_gap_eV": 3.072, "highest_filled_state_shares": {"O": 0.95, "Si": 0.0, "Hf": 0.05, "In": 0.0, "La": 0.0}, "lowest_empty_state_shares": {"O": 0.6, "Si": 0.06, "Hf": 0.01, "In": 0.26, "La": 0.08}, "threshold_shift_V": -1.804, "largest_force_left_eV_per_angstrom": 0.117, "dopants": {"In": {"effective_coordination_number": 4.86, "oxygen_bond_angstrom": 2.117, "share_of_its_oxygens_on_Si": 0.52, "share_of_its_oxygens_on_Hf": 0.44}, "La": {"effective_coordination_number": 4.8, "oxygen_bond_angstrom": 2.385, "share_of_its_oxygens_on_Si": 0.4, "share_of_its_oxygens_on_Hf": 0.48}}, "Si_O_Si_bridges": 37, "oxygens_on_one_Si": 22, "O_O_bonds": 0}, "structure_from_the_learned_potentials": {"cell_angstrom": [10.5, 10.5, 31.0], "elements": "O O O O O Si Si O Si Si Si Si O O O O O O Si O O O Si O Si Si O Si Si O O O O O O Si O O O O Si O O O O Si Si Si O O O Si Si Si O O O O O O O Si O O O Si O O Si Si O O Hf O O O Hf Hf O O O O Hf O O Hf O O Hf O Hf O O O Hf O O O O O Hf Hf O O O O O O O Hf O O O O O O O Hf Hf Hf Hf O O O O O Hf O O Hf Hf O O Hf Hf O O Hf Hf O Hf Hf O O In In O La O La O In O O La O O In O In O La O O O O La In O O O O La O", "tags": "000111011101001011000011101100111010001100010100101011000010011110001111122112112121112111222211122221122222211211121122211122222212112112111221111111111111111111111111111111", "positions_angstrom": [[0.65, 7.372, 8.844], [7.923, 1.244, 9.073], [8.606, 9.774, 6.06], [2.409, 1.758, 15.783], [0.776, 9.511, 10.698], [9.294, 4.739, 13.407], [7.054, 9.508, 6.502], [6.502, 3.245, 10.031], [7.965, 2.825, 9.437], [5.346, 3.397, 11.141], [3.577, 5.791, 7.435], [6.073, 1.398, 16.063], [9.646, 9.429, 8.367], [1.666, 3.479, 5.508], [9.33, 7.918, 10.567], [0.365, 2.667, 7.606], [1.49, 4.154, 10.837], [5.621, 4.631, 12.14], [6.63, 6.561, 7.238], [2.725, 1.775, 7.129], [2.504, 6.864, 6.835], [7.392, 6.573, 8.682], [7.91, 9.694, 18.711], [3.071, 0.536, 11.11], [0.413, 6.933, 14.722], [6.426, 0.661, 8.81], [5.552, 0.347, 10.127], [1.156, 3.106, 12.091], [10.016, 9.482, 6.799], [9.395, 3.806, 5.735], [9.021, 3.364, 10.47], [10.129, 5.465, 14.6], [3.409, 5.824, 11.565], [0.58, 0.2, 6.616], [8.913, 5.904, 12.319], [1.262, 1.297, 7.619], [8.175, 3.65, 8.048], [7.003, 2.709, 5.808], [6.972, 8.397, 18.414], [3.972, 3.58, 10.313], [0.353, 3.848, 6.459], [1.536, 0.612, 9.048], [5.041, 6.431, 7.526], [4.758, 10.016, 12.639], [3.737, 4.37, 6.689], [4.581, 5.778, 12.751], [5.783, 1.675, 6.118], [3.136, 2.977, 6.124], [8.092, 9.585, 12.782], [4.432, 2.27, 5.391], [1.492, 3.812, 19.552], [7.929, 3.869, 6.461], [2.93, 4.82, 10.38], [1.555, 0.458, 10.624], [6.676, 9.743, 8.075], [6.801, 7.912, 6.333], [5.627, 1.62, 7.752], [6.175, 0.134, 5.676], [5.252, 7.181, 13.024], [0.434, 5.36, 7.076], [0.163, 8.031, 6.382], [10.371, 8.655, 9.609], [0.755, 1.572, 11.505], [2.306, 2.903, 13.176], [5.123, 2.692, 15.714], [0.928, 6.899, 7.289], [2.892, 5.455, 8.866], [7.207, 5.324, 6.351], [4.658, 0.562, 11.473], [4.596, 0.373, 18.642], [10.265, 3.575, 12.779], [5.24, 2.02, 12.008], [6.833, 2.736, 19.805], [1.594, 0.172, 23.596], [10.338, 8.277, 25.607], [3.069, 0.502, 18.174], [5.092, 5.358, 21.562], [3.341, 1.589, 24.08], [9.757, 1.118, 14.66], [8.667, 3.444, 20.1], [6.843, 0.219, 25.551], [6.566, 0.637, 14.72], [10.339, 6.837, 24.083], [10.235, 6.586, 21.947], [6.567, 4.027, 21.273], [8.467, 10.325, 21.532], [5.09, 7.952, 23.793], [1.113, 1.121, 19.692], [10.481, 2.716, 20.221], [3.232, 7.912, 17.959], [5.091, 9.425, 25.182], [8.602, 5.424, 23.597], [3.34, 0.22, 25.553], [8.587, 7.95, 23.795], [1.779, 2.144, 17.725], [6.938, 6.398, 22.037], [10.326, 9.288, 21.79], [6.837, 8.278, 25.609], [5.09, 2.703, 23.79], [6.842, 5.468, 25.552], [5.091, 4.175, 25.18], [1.784, 5.082, 21.414], [4.707, 9.642, 19.741], [10.343, 5.468, 25.557], [3.341, 5.47, 25.554], [3.341, 8.28, 25.607], [8.602, 0.172, 23.597], [1.593, 5.422, 23.598], [10.343, 0.218, 25.554], [8.583, 5.193, 21.491], [1.79, 9.03, 20.114], [8.591, 2.701, 23.794], [3.322, 0.77, 21.883], [2.288, 4.014, 16.924], [8.293, 6.098, 17.081], [1.59, 7.95, 23.796], [4.07, 5.239, 14.234], [1.711, 9.241, 17.755], [3.339, 6.84, 24.082], [6.838, 6.839, 24.083], [1.591, 9.425, 25.182], [10.234, 1.358, 21.852], [6.893, 1.443, 21.858], [8.741, 6.309, 19.817], [5.095, 0.176, 23.596], [10.342, 3.028, 25.604], [8.591, 9.424, 25.182], [6.839, 3.029, 25.606], [1.593, 2.7, 23.793], [1.593, 4.174, 25.182], [1.428, 0.084, 21.405], [3.343, 3.028, 25.606], [10.306, 2.776, 17.879], [5.288, 0.217, 21.47], [6.84, 1.591, 24.081], [8.979, 9.183, 19.818], [0.012, 4.093, 21.711], [8.594, 4.174, 25.181], [6.83, 6.312, 18.663], [0.246, 7.938, 18.171], [10.448, 7.797, 20.311], [10.342, 1.587, 24.08], [5.092, 5.425, 23.595], [3.354, 6.735, 21.912], [9.404, 8.022, 12.674], [8.098, 8.045, 16.347], [3.512, 4.144, 21.47], [8.198, 1.509, 13.209], [6.767, 9.376, 21.674], [6.806, 4.483, 16.032], [6.303, 8.203, 15.393], [3.202, 3.507, 15.051], [0.858, 7.555, 13.277], [6.623, 4.21, 18.517], [1.459, 0.217, 14.58], [5.179, 6.439, 19.861], [5.51, 0.421, 17.28], [6.23, 9.025, 13.564], [7.409, 2.175, 16.673], [9.317, 1.323, 16.708], [5.595, 6.144, 17.056], [0.621, 5.484, 17.78], [8.051, 3.884, 13.98], [1.51, 6.399, 19.911], [1.511, 6.624, 15.836], [0.7, 0.401, 17.01], [9.033, 5.658, 9.876], [3.503, 7.704, 19.98], [8.494, 9.964, 17.218], [9.679, 8.028, 15.001], [5.087, 1.568, 19.677], [7.659, 0.644, 19.477], [4.029, 7.342, 15.86], [2.4, 9.182, 15.841]]}, "structure_after_r2SCAN": {"cell_angstrom": [10.5, 10.5, 31.0], "elements": "O O O O O Si Si O Si Si Si Si O O O O O O Si O O O Si O Si Si O Si Si O O O O O O Si O O O O Si O O O O Si Si Si O O O Si Si Si O O O O O O O Si O O O Si O O Si Si O O Hf O O O Hf Hf O O O O Hf O O Hf O O Hf O Hf O O O Hf O O O O O Hf Hf O O O O O O O Hf O O O O O O O Hf Hf Hf Hf O O O O O Hf O O Hf Hf O O Hf Hf O O Hf Hf O Hf Hf O O In In O La O La O In O O La O O In O In O La O O O O La In O O O O La O", "tags": "000111011101001011000011101100111010001100010100101011000010011110001111122112112121112111222211122221122222211211121122211122222212112112111221111111111111111111111111111111", "positions_angstrom": [[0.65, 7.372, 8.844], [7.923, 1.244, 9.073], [8.606, 9.774, 6.06], [2.627, 1.762, 15.638], [0.753, 9.515, 10.695], [9.414, 4.757, 13.39], [7.054, 9.508, 6.502], [6.489, 3.212, 9.955], [7.968, 2.816, 9.428], [5.361, 3.398, 11.082], [3.577, 5.791, 7.435], [6.287, 1.372, 15.882], [9.646, 9.429, 8.367], [1.666, 3.479, 5.508], [9.318, 7.902, 10.54], [0.365, 2.667, 7.606], [1.52, 4.154, 10.772], [5.728, 4.676, 11.987], [6.63, 6.561, 7.238], [2.725, 1.775, 7.129], [2.504, 6.864, 6.835], [7.392, 6.573, 8.682], [8.155, 9.72, 18.5], [3.077, 0.475, 11.134], [0.681, 6.873, 14.54], [6.426, 0.661, 8.81], [5.543, 0.349, 10.114], [1.242, 3.12, 12.042], [10.016, 9.482, 6.799], [9.395, 3.806, 5.735], [8.997, 3.317, 10.504], [10.277, 5.458, 14.572], [3.472, 5.813, 11.536], [0.58, 0.2, 6.616], [8.982, 5.926, 12.333], [1.262, 1.297, 7.619], [8.175, 3.65, 8.048], [7.003, 2.709, 5.808], [7.221, 8.416, 18.237], [3.99, 3.572, 10.255], [0.353, 3.848, 6.459], [1.536, 0.612, 9.048], [5.041, 6.431, 7.526], [4.842, 10.031, 12.641], [3.737, 4.37, 6.689], [4.712, 5.817, 12.648], [5.783, 1.675, 6.118], [3.136, 2.977, 6.124], [8.289, 9.626, 12.627], [4.432, 2.27, 5.391], [1.706, 3.842, 19.379], [7.929, 3.869, 6.461], [2.964, 4.82, 10.366], [1.568, 0.443, 10.622], [6.676, 9.743, 8.075], [6.801, 7.912, 6.333], [5.627, 1.62, 7.752], [6.175, 0.134, 5.676], [5.34, 7.246, 12.878], [0.434, 5.36, 7.076], [0.163, 8.031, 6.382], [10.362, 8.642, 9.602], [0.794, 1.584, 11.486], [2.442, 2.935, 13.062], [5.318, 2.649, 15.548], [0.928, 6.899, 7.289], [2.892, 5.455, 8.866], [7.207, 5.324, 6.351], [4.674, 0.569, 11.477], [4.821, 0.34, 18.438], [10.373, 3.611, 12.727], [5.222, 2.046, 11.973], [7.059, 2.741, 19.621], [1.832, 0.168, 23.387], [10.576, 8.274, 25.397], [3.296, 0.465, 17.972], [5.316, 5.351, 21.362], [3.579, 1.585, 23.87], [9.994, 1.148, 14.491], [8.888, 3.461, 19.908], [7.08, 0.215, 25.342], [6.767, 0.618, 14.531], [10.577, 6.834, 23.873], [10.479, 6.577, 21.737], [6.778, 4.016, 21.092], [8.718, 10.325, 21.33], [5.327, 7.948, 23.583], [1.403, 1.181, 19.524], [10.699, 2.735, 20.055], [3.449, 7.915, 17.747], [5.328, 9.421, 24.972], [8.839, 5.42, 23.388], [3.578, 0.216, 25.343], [8.825, 7.946, 23.586], [2.018, 2.13, 17.606], [7.172, 6.398, 21.816], [10.564, 9.273, 21.587], [7.074, 8.274, 25.4], [5.328, 2.699, 23.58], [7.08, 5.464, 25.342], [5.328, 4.171, 24.97], [2.005, 5.091, 21.215], [4.939, 9.618, 19.54], [10.581, 5.465, 25.347], [3.578, 5.466, 25.345], [3.579, 8.276, 25.398], [8.839, 0.168, 23.388], [1.83, 5.418, 23.388], [10.58, 0.214, 25.345], [8.806, 5.193, 21.297], [1.994, 9.049, 19.868], [8.828, 2.697, 23.585], [3.561, 0.733, 21.667], [2.562, 3.991, 16.822], [8.502, 6.071, 16.916], [1.828, 7.946, 23.586], [4.305, 5.242, 14.143], [1.909, 9.217, 17.539], [3.577, 6.836, 23.872], [7.076, 6.835, 23.873], [1.828, 9.421, 24.972], [10.463, 1.344, 21.64], [7.123, 1.44, 21.636], [8.981, 6.329, 19.629], [5.333, 0.172, 23.387], [10.58, 3.024, 25.394], [8.829, 9.42, 24.972], [7.076, 3.025, 25.396], [1.831, 2.697, 23.583], [1.831, 4.17, 24.972], [1.664, 0.077, 21.198], [3.58, 3.024, 25.397], [10.545, 2.787, 17.704], [5.532, 0.201, 21.264], [7.077, 1.587, 23.872], [9.252, 9.227, 19.584], [0.237, 4.085, 21.538], [8.832, 4.17, 24.972], [7.058, 6.348, 18.506], [0.445, 7.906, 17.921], [10.657, 7.791, 20.105], [10.58, 1.583, 23.87], [5.329, 5.421, 23.386], [3.578, 6.743, 21.702], [9.59, 8.047, 12.635], [8.423, 8.014, 16.194], [3.726, 4.15, 21.287], [8.443, 1.548, 13.051], [7.024, 9.378, 21.451], [6.928, 4.468, 15.933], [6.655, 8.115, 15.164], [3.404, 3.523, 14.934], [1.034, 7.356, 13.026], [6.842, 4.238, 18.355], [1.714, 0.257, 14.4], [5.395, 6.451, 19.669], [5.718, 0.355, 17.061], [6.434, 9.076, 13.428], [7.611, 2.144, 16.51], [9.546, 1.339, 16.54], [5.794, 6.191, 16.917], [0.859, 5.456, 17.589], [8.179, 3.876, 13.918], [1.74, 6.423, 19.702], [1.821, 6.54, 15.598], [0.917, 0.401, 16.87], [8.976, 5.654, 9.942], [3.713, 7.705, 19.77], [8.721, 9.971, 16.998], [10.024, 8.057, 14.848], [5.327, 1.551, 19.438], [7.904, 0.67, 19.257], [4.297, 7.384, 15.678], [2.584, 9.158, 15.618]]}, "run_times": ["melt and quench of 2 cells with the learned potential PET-MAD, 64 runs (174 atoms): 2,218 to 4,965 s each on 4 vCPUs (AMD EPYC, Intel Xeon).", "r²SCAN relaxation, 128 runs (174 atoms): 149 to 1,180 s each on 16 vCPUs (AMD EPYC, Intel Xeon).", "HSE06 single point, 4 runs (174 atoms): 470 to 795 s each on 16 vCPUs (AMD EPYC, Intel Xeon)."]}